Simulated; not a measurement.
{"formula": "BaNd2PdO5", "space_group": "P4/mbm", "property": "electric field gradients and quadrupole couplings", "method": {"name": "r²SCAN", "program": "our DFT code", "known_error": "In our tests on 74 crystals, 83 quadrupole couplings of various elements lay typically 10% from the measured ones, and within 25% four times in five, though small ones can be far off."}, "notes": ["The gradients are for atoms at rest. Vzz is the tensor's principal value of largest size. A coupling is the size of eQVzz/h, for the isotope's tabulated quadrupole moment Q (Stone, IAEA, INDC(NDS)-0833, 2021). A site's number counts its element's sites in the structure's order.", "Any hyperfine field from the 4f moments of Nd is left out.", "The remaining notes are on the crystal's structure and ground state.", "Nd is calculated as trivalent, with its 4f electrons held in the core, so their moment and levels are left out. Its PAW file is pslibrary's, regenerated with an added f projector that was set by agreement with VASP.", "The gap in r²SCAN is usually too narrow, but the 4f levels that are left out, above all Pr's and Tb's, can really lie inside a wide gap, and make the real one narrower still."], "values": {"sites": {"Ba": {"Vzz_1e21_V_per_m2": -6.43, "asymmetry": 0.0, "isotope": "137Ba", "quadrupole_coupling_size_MHz": 36.7, "highest_NQR_line_MHz": 18.4}, "Nd": {"Vzz_1e21_V_per_m2": null}, "Pd": {"Vzz_1e21_V_per_m2": null}, "O1": {"Vzz_1e21_V_per_m2": -0.35, "asymmetry": 0.0, "Vzz_axis": "along c", "isotope": "17O", "quadrupole_coupling_size_MHz": 0.219, "highest_NQR_line_MHz": 0.066}, "O2": {"Vzz_1e21_V_per_m2": 7.23, "asymmetry": 0.03, "Vzz_axis": "towards a neighbouring Pd", "isotope": "17O", "quadrupole_coupling_size_MHz": 4.47, "highest_NQR_line_MHz": 1.34}}}, "structure": {"cell": {"a": 6.763, "c": 5.92}, "sites": [["Ba", "2a", 0, 0, 0], ["Nd", "4h", 0.1725, 0.6725, 0.5], ["Pd", "2d", 0, 0.5, 0], ["O", "2b", 0, 0, 0.5], ["O", "8k", 0.3594, 0.8594, 0.25]], "relaxed_in": "r²SCAN", "starting_structure": "a measured one from the Crystallography Open Database"}, "ground_state": {"method": "r²SCAN", "program": "our DFT code", "energy_above_hull_meV_per_atom": 0, "magnetic_order_without_4f_moments": "none"}, "notes_on_the_results": {"notes": ["In 10²¹ V/m², Vzz comes out as +8.94 (asymmetry 0.23) at Nd. That isn't given as a value, since the 4f electrons are frozen as a round shell, which leaves out their own gradient.", "In 10²¹ V/m², Vzz comes out as +3.38 (asymmetry 0.36) at Pd. That isn't given as a value, since it's what is left of large parts that cancel, on which our codes have disagreed.", "By Löwdin's projections, O1's p orbital along the axis of Vzz holds 1.69 electrons, and the two across it 1.66 each on average; O2's p orbital along the axis of Vzz holds 1.54 electrons, and the two across it 1.72 each on average. These counts move charge from anions to cations, so they compare only between sites with like neighbours, and to about 0.03 electron. In our tests an imbalance of under 0.2 electron followed the gradient poorly."]}, "run_times": {"this_property": ["Our DFT code, r²SCAN single point with electric field gradients (18 atoms, 144 k-points): 15 s on 4 vCPUs (AMD EPYC).", "Our DFT code, r²SCAN single point (18 atoms, 144 k-points): 27 s on 4 vCPUs (AMD EPYC).", "Together these used 2.8 vCPU-minutes."]}}